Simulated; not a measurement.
{"formula": "LaAs2", "space_group": "I4_1/amd", "property": "Bader charges", "method": {"name": "r²SCAN, with Bader's analysis of the density", "program": "our DFT code", "known_error": "In our tests on over 100 crystals, our DFT code's and VASP's mean charges of an element differed by 0.01 e in the median, and by about 0.3 e at most, in perchlorates, where our DFT code's match a calculation with all the electrons."}, "notes": ["Sites are numbered by element in the order of the structure's list, and are given only where an element's atoms differ by 0.05 e or more.", "A Bader charge is not an oxidation state: in a salt it's usually smaller, and in an alloy it also counts how the atoms share the space.", "Our own script averages the atoms' charges, and gives any maximum of the density on a bond between two like atoms of a non-metal or metalloid to those atoms.", "Electrons between the atoms, as in an electride, count as an atom's unless the density has a maximum there."], "caution": "The crystal's structure or ground state is in some doubt; see the notes after the results.", "values": {"mean_charges_e": {"La": 1.61, "As": -0.8}, "charges_of_unlike_sites_e": {"As1": -0.77, "As2": -0.84}, "mean_basin_volumes_Å3": {"La": 21.7, "As": 26.3}}, "structure": {"origin_choice": 2, "cell": {"a": 4.262, "c": 32.776}, "sites": [["La", "8e", 0, 0.25, 0.307], ["As", "8e", 0, 0.25, 0.1252], ["As", "8e", 0, 0.25, 0.7704]], "relaxed_in": "r²SCAN", "starting_structure": "a calculated one from the Alexandria database"}, "ground_state": {"method": "r²SCAN", "program": "our DFT code", "energy_above_hull_meV_per_atom": 87, "magnetic_order": "none"}, "notes_on_the_results": {"notes": ["The remaining notes are on the crystal's structure and ground state.", "The crystal lies 87 meV per atom above another structure of this formula, one from the Materials Project in space group P2_1/c."]}, "run_times": {"this_property": ["Our DFT code, r²SCAN single point with Bader charges (12 atoms, 288 k-points): 45 s on 4 vCPUs (Intel Xeon)."]}}